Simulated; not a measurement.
{"formula": "RhSnS3", "space_group": "P2_1/m", "property": "band gap", "method": {"name": "HSE06, without phonons or spin–orbit coupling, but for the values that name the coupling", "program": "dft", "known_error": "In our tests HSE06 closed several narrow gaps, of up to 0.3 eV, and an optical one of 0.75 eV. A zero can also be false where the real crystal has a lower symmetry."}, "notes": ["The calculation keeps the crystal's symmetry, so it could miss a gap that needs orbitals or charges to order, or atoms to pair."], "values": {"band_gap_eV": 0.0, "band_gap_with_spin_orbit_eV": 0.0}, "structure": {"cell": {"a": 6.312, "b": 3.631, "c": 8.632, "beta": 90.89}, "sites": [["Rh", "2e", 0.0817, 0.25, 0.1721], ["Sn", "2e", 0.4152, 0.25, 0.7982], ["S", "2e", 0.0533, 0.25, 0.6792], ["S", "2e", 0.3866, 0.25, 0.3386], ["S", "2e", 0.7887, 0.25, 0.9877]], "relaxed_in": "r²SCAN+rVV10", "starting_structure": "a calculated one from the Alexandria database"}, "ground_state": {"method": "r²SCAN+rVV10", "program": "dft", "energy_above_hull_meV_per_atom": 89, "band_gap_eV": 0.0, "band_gap_with_spin_orbit_eV": 0.0, "magnetic_order": "none"}, "notes_on_the_results": {"notes": ["When HSE06 is made self-consistent with spin–orbit coupling, there is still no gap."]}, "run_times": {"this_property": ["HSE06 single point with band energies (10 atoms, 96 k-points, bands at 7 k-points): 26 s on 16 vCPUs (AMD EPYC).", "HSE06 single point (10 atoms, 96 k-points): 19 s on 16 vCPUs (AMD EPYC).", "r²SCAN+SOC single point with band energies (10 atoms, 144 k-points, with a search for the band edges over many further k-points): 15 s on 16 vCPUs (AMD EPYC).", "HSE06+SOC single point with band energies (10 atoms, 96 k-points, bands at 2 k-points): 2.3 min on 32 vCPUs (AMD EPYC).", "r²SCAN single point (10 atoms, 48 k-points): 6 s on 4 vCPUs (AMD EPYC).", "r²SCAN single point (10 atoms, 432 k-points): 10 s on 16 vCPUs (AMD EPYC).", "r²SCAN single point with band energies (10 atoms, 240 k-points, bands at 314 k-points): 10 s on 16 vCPUs (AMD EPYC).", "Together these used 95 vCPU-minutes."]}}